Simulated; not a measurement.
{"formula": "Ba2Ag3Sn6", "space_group": "P-62m", "property": "Bader charges", "method": {"name": "r²SCAN, with Bader's analysis of the density", "program": "our DFT code", "known_error": "In our tests on over 100 crystals, our DFT code's and VASP's mean charges of an element differed by 0.01 e in the median, and by about 0.3 e at most, in perchlorates, where our DFT code's match a calculation with all the electrons."}, "notes": ["Sites are numbered by element in the order of the structure's list, and are given only where an element's atoms differ by 0.05 e or more.", "A Bader charge is not an oxidation state: in a salt it's usually smaller, and in an alloy it also counts how the atoms share the space.", "Our own script averages the atoms' charges, and gives any maximum of the density on a bond between two like atoms of a non-metal or metalloid to those atoms.", "Electrons between the atoms, as in an electride, count as an atom's unless the density has a maximum there.", "The values leave out spin–orbit coupling."], "values": {"mean_charges_e": {"Ba": 1.26, "Ag": -0.55, "Sn": -0.14}, "charges_of_unlike_sites_e": {"Sn1": -0.02, "Sn2": -0.27}, "mean_basin_volumes_Å3": {"Ba": 28.7, "Ag": 25.1, "Sn": 30.0}}, "structure": {"cell": {"a": 8.581, "c": 4.901}, "sites": [["Ba", "2c", "1/3", "2/3", 0], ["Ag", "3g", 0.3541, 0, 0.5], ["Sn", "3f", 0.2004, 0, 0], ["Sn", "3g", 0.6791, 0, 0.5]], "relaxed_in": "r²SCAN", "starting_structure": "a calculated one from the Alexandria database"}, "ground_state": {"method": "r²SCAN", "program": "our DFT code", "energy_above_hull_meV_per_atom": 99, "magnetic_order": "none"}, "repeats": [{"of": "Bader's analysis", "report": ["The program critic2 divided VASP's r²SCAN density of our DFT code's structure among the atoms by Bader's method.", "Bader charges, in e, as each element's mean: Ba +1.25, Ag −0.56 and Sn −0.14.", "Where an element's atoms differ, their charges by site are: Sn1 −0.01 and Sn2 −0.26."]}], "run_times": {"this_property": ["Our DFT code, r²SCAN single point with Bader charges (11 atoms, 360 k-points): 42 s on 4 vCPUs (AMD EPYC)."]}}